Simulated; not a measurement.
{"formula": "LaZnSi", "space_group": "I-4m2", "property": "optical response and colour of a metal", "method": {"name": "r²SCAN", "program": "dft", "known_error": "In our tests on 21 metals, its reflectance near 633 nm missed the measured one by 4 percentage points in the median, but by 19 to 28 in copper, TiN and AuAl₂, and in an earlier test by 38 in VN."}, "notes": ["The spectrum is that of independent particles, without local fields or spin–orbit coupling. The free electrons' damping isn't calculated, but taken as 0.1 eV. The transitions between bands are smeared by 0.1 eV, and their lifetimes, which would smooth peaks and dips, are left out.", "A reflectance is a flat surface's at normal incidence, and the colour is that of its mirror reflection in daylight. They and ε are means over polarisations. The film is free-standing and has that mean ε, and the sunlight is AM1.5G. The sphere is far smaller than the wavelength, and a value for a range is a mean over photon energy.", "These are the figures of the magnetic order that is given, and can change much with that order. The plasma energy and colour can be far off if the moments are false. r²SCAN misplaces the f levels of La, so the transitions from or to them are unreliable.", "The lowest plasmon is taken as the first energy at which ε₁ rises through zero with an ε₂ under 2, or under 5 if that zero is sharp. The strongest peak of energy loss can lie far higher. Over 8 eV ε₁ often grazes zero, so the plasmon can be many eV wide, and another zero could have counted. Its energy hasn't been tested against measurement."], "caution": "The crystal's structure or ground state is in some doubt; see the notes after the results.", "values": {"unscreened_plasma_energy_of_free_electrons_eV": 2.95, "least_unscreened_plasma_energy_over_polarisations_eV": 2.89, "polarisation_of_plasmon_and_onset": "none, as they are those of the mean ε", "lowest_plasmon_eV": 13.58, "interband_onset_eV": null, "reflectance_percent": {"450 nm": 46, "550 nm": 46, "633 nm": 48, "650 nm": 49}, "permittivity_at_633_nm": {"ε1": 4.8, "ε2": 18}, "interband_ε2": {"0.5 eV": 42, "0.75 eV": 19, "1 eV": 20, "1.25 eV": 19, "1.5 eV": 17, "2 eV": 18, "3 eV": 13, "5 eV": 8.9}, "colour_CIELAB": {"L*": 74, "a*": 1, "b*": 1, "C*": 1}, "sunlight_absorbed_by_an_opaque_piece_percent": 51, "daylight_through_a_10_nm_film_percent": 27, "width_of_hyperbolic_range_eV": 0.0, "absorption_of_a_small_sphere_in_water_um2_per_um3": {"400 to 700 nm": 14, "700 to 1350 nm": 5.6}, "mean_interband_ε2_from_800_to_2500_nm": 21}, "structure": {"cell": {"a": 4.294, "c": 14.569}, "sites": [["La", "2a", 0, 0, 0], ["La", "2c", 0, 0.5, 0.25], ["Zn", "4e", 0, 0, 0.4154], ["Si", "4f", 0, 0.5, 0.6682]], "relaxed_in": "r²SCAN", "starting_structure": "a calculated one from the Alexandria database"}, "ground_state": {"method": "r²SCAN", "program": "dft", "energy_above_hull_meV_per_atom": 28, "magnetic_order": "ferromagnetic", "kind_of_order_is_decided_in_this_method": false}, "notes_on_the_results": {"notes": ["The free electrons' plasma energy is 2.95 eV (2.9 across c and 3.1 along c). The mean ε₁ first rises through zero at 0.78 eV, but with an ε₂ of 20 that is too damped to count as a plasmon. The lowest zero that is sharp, or has little loss, is the plasmon at 13.58 eV.", "The mean ε₂ of the transitions between bands is already over 1 at 0.3 eV, the lowest energy that is looked at, so no onset is given. A clear window, in which it stays under 1 just above the plasmon, is looked for only where the plasmon lies under 5 eV.", "At 633 nm, depending on the polarisation, it reflects 49% across c and 47% along c, a contrast of 2 points.", "The absorption of a small sphere of it in water has no strong, clear peak between 0.5 and 5 eV, but rises to 55 μm² per μm³ by 5 eV. The sphere's plasmon needs ε₁ near −3.5 and a small ε₂.", "From 2.64 eV to 3.87 eV, ε₁ is negative for one polarisation and positive for another, and that is the widest of several such stretches. But to count as hyperbolic it has to be larger in size than ε₂ in both, and no such range is 0.05 eV wide. Within that stretch it comes nearest at 2.96 eV, where ε is 3.1 + 13i across c and −3.2 + 15i along c.", "The remaining notes are on the crystal's structure and ground state.", "The crystal lies 28 meV per atom above another structure of this formula, one built by analogy with a form of LaZnSn, in space group P6_3/mmc.", "The magnetic order is undecided, since a rougher run with opposed spins, which are slight within the atomic spheres, ended near or below parallel spins and wasn't followed up. DFT often gives a metal weak moments that the real one lacks, so this one's may not be real."]}, "run_times": {"this_property": ["r²SCAN single point with independent-particle optics (6 atoms, 800 k-points, 400-point k-mesh for the optics, 91 bands, k·p interpolation between the k-points, spin-polarised): 2.6 min on 4 vCPUs (Intel Xeon)."]}}